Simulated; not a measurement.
{"formula": "Lu3SnC", "space_group": "Pm-3m", "property": "surface energy and work function", "of": {"face": "(1 0 0)", "terminations": ["LuSn, with Lu2C at 2.36 Å beneath it as cut", "Lu2C, with LuSn at 2.36 Å beneath it as cut"]}, "method": {"name": "r²SCAN on a slab", "program": "dft", "known_error": "In our r²SCAN tests, work functions were 0.2 eV too low on average and up to 0.7 (37 faces of 16 crystals), and five elements' mean surface energies within 21% of measurement; compounds' are untested."}, "notes": ["The surface stress is rough: in our test on one face of a metal, it went from 0.8 to 1.9 N/m with the mesh and the thickness.", "The cut breaks 17.9 Lu–Lu (3.34 Å), 17.9 Lu–Sn (3.34 Å) and 4.5 Lu–C (2.36 Å) bonds per nm², for the two new faces together.", "The slab's two sides differ, so its energy and stress are their means, and any pair of numbers is in the order of the terminations.", "The slab is bare and stoichiometric. A learned potential (PET-OMat) chose its cut and starting positions, from which r²SCAN relaxed it, with its middle held. A reconstruction may have been missed, and no other thickness was tried.", "The values leave out spin–orbit coupling."], "values": {"mean_surface_energy_J_per_m2": 1.17, "work_function_eV": [3.15, 3.49], "mean_tensile_surface_stress_averaged_over_directions_N_per_m": 1.8, "outer_atoms_move_out_from_slab_middle_A": [{"Lu": -0.03, "Sn": -0.16}, {"Lu": 0.14, "C": -0.05}]}, "structure": {"cell": {"a": 4.726}, "sites": [["Lu", "3c", 0, 0.5, 0.5], ["Sn", "1a", 0, 0, 0], ["C", "1b", 0.5, 0.5, 0.5]], "relaxed_in": "r²SCAN", "starting_structure": "a calculated one from the Materials Project", "slab": {"atoms": 15, "thickness_A": 14.2, "surface_cell": {"a": 4.73, "b": 4.73, "gamma": 90.0}}}, "ground_state": {"method": "r²SCAN", "program": "dft", "energy_above_hull_meV_per_atom": 0, "magnetic_order": "none"}, "run_times": {"this_property": ["The learned potential PET-OMat, first guess at the structure, which DFT may not use (5 atoms): 7 s on 4 vCPUs (AMD EPYC).", "The learned potential PET-OMat, screening and relaxations of candidate slabs, 3 runs (at most 112 atoms): from 25 s (1 face) to 94 s (7 faces) on 16 vCPUs (AMD EPYC), summing to 2.6 min.", "r²SCAN relaxation in a fixed cell, 4 runs (cell with vacuum): from 20 s (15 atoms, 64 k-points, 5 steps) to 2.9 min (60 atoms, 24 k-points, 7 steps) on 16 vCPUs (AMD EPYC), summing to 4.7 min.", "r²SCAN single point, 4 runs: from 26 s (5 atoms, 2,016 k-points) to 78 s (15 atoms, 144 k-points, cell with vacuum) on 4 vCPUs (AMD EPYC), summing to 3.4 min.", "r²SCAN single point, 4 runs: from 54 s (30 atoms, 81 k-points, cell with vacuum) to 2.4 min (60 atoms, 45 k-points, cell with vacuum) on 16 vCPUs (AMD EPYC), summing to 5.1 min.", "Together these used 3.6 vCPU-hours.", "These runs were for 4 cuts of its faces together."]}}